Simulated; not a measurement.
{"material": "amorphous SiO₂/largely crystalline HfO₂ with an oxide layer of 75% Li and 25% Na", "family": "dipole layers between amorphous silica and largely crystalline hafnia", "design": {"dopant": "Li", "codopant": "Na", "share": 25}, "added_cations_1e14_per_cm2": {"Li": 5.44, "Na": 1.81}, "method": "Learned potentials made this structure. NEP89 quenched the two films, and PET-MAD relaxed them, and then, with every mass set to 25 u, melted the middle of the stack at 5000 K, held it at 3200 K for 4.5 ps, cooled it to 1400 K in 9 ps and then to 100 K, and relaxed it. r²SCAN at 500 eV (PAW, Γ point, dipole correction) then relaxed it for up to 12 steps, towards 0.12 eV/Å. Atoms tagged 0 stayed where the potentials put them, and those tagged 2 moved as one body. The undoped stacks' and crystalline oxides' values were calculated beforehand in the DFT code, with the same PAW files. A threshold shift is the vacuum step of a blank, which is the same stack with a layer of HfO₂, less this stack's.", "check_against_measurements": "This method missed its check: for six elements, differences between mean shifts were 0.32 V off, where 0.25 was allowed and predicting no change gives 0.44. That supports a large change's direction, and not its size. The other quantities are unchecked. No measured shift was compared for Li. No measured shift was compared for Na.", "limits": "There is no silicon channel, gate metal or fixed charge, and the layer was put at the interface by hand. The potentials have no explicit long-range electrostatics. PET-MAD's energies favour large dipoles more than r²SCAN's do, so it probably exaggerates differences between layers. The slab's free faces can set its gap. The melt's height is fixed by an assumed volume for each oxide, which the added thickness mostly repeats.", "note": "This is one small glass. Its step scatters from glass to glass by 0.6 to 1.2 V, depending on the layer, so only the mean of many is a prediction. A state's shares are as the DFT code divides it among the atoms, and another division would give other shares.", "zero_of_the_shifts": "The blank only adds HfO₂ to HfO₂, which should shift nothing, yet its vacuum step lies 0.26 ± 0.05 V from that of the stack with no layer, for an unknown cause. So the zero of these shifts is unsure by about that much, and those from the blank were mostly more negative than the measured ones.", "threshold_shift_of_all_cells_V": {"mean": -1.028, "standard_error": 0.078, "cells": 127, "mean_from_the_stack_with_no_layer": -0.762}, "r2SCAN": {"vacuum_step_hafnia_less_silica_eV": -0.979, "slab_gap_eV": 4.443, "highest_filled_state_shares": {"O": 0.95, "Si": 0.0, "Hf": 0.05, "Li": 0.0, "Na": 0.0}, "lowest_empty_state_shares": {"O": 0.39, "Si": 0.0, "Hf": 0.61, "Li": 0.0, "Na": 0.0}, "threshold_shift_V": -0.251, "largest_force_left_eV_per_angstrom": 0.079, "dopants": {"Li": {"effective_coordination_number": 3.08, "oxygen_bond_angstrom": 1.914, "share_of_its_oxygens_on_Si": 0.29, "share_of_its_oxygens_on_Hf": 0.88}, "Na": {"effective_coordination_number": 5.02, "oxygen_bond_angstrom": 2.452, "share_of_its_oxygens_on_Si": 0.38, "share_of_its_oxygens_on_Hf": 0.77}}, "Si_O_Si_bridges": 44, "oxygens_on_one_Si": 8, "O_O_bonds": 0}, "structure_from_the_learned_potentials": {"cell_angstrom": [10.5, 10.5, 28.0], "elements": "O Si O O Si Si O O O O O Si O Si O Si O O Si O O O O Si Si O Si O Si O Si O O O Si Si O O Si O O O Si O Si O Si Si Si O O O Si Si O O O Si O O O O O O O Si O O O O O O O O O Hf Hf O O O O O O O O Hf O O O O O O O Hf O O O O O O Hf Hf O O O O Hf O Hf Hf O O O Hf Hf O O O O Hf O O O Hf O Hf O O O Hf Hf Hf O Hf O Hf O Hf Hf Hf Hf O O Hf O O Li O Na Li O Li Na Li Li Li", "tags": "100000110010011000101101101111001010101110010001001100001110001000001010212211122222122112221212211112211111122111121221112122222222221111221111111111111111", "positions_angstrom": [[8.419, 9.392, 9.832], [5.124, 1.172, 6.422], [5.323, 3.706, 8.76], [8.865, 1.651, 6.125], [7.66, 2.62, 6.644], [10.136, 1.412, 7.095], [9.434, 3.018, 12.938], [3.373, 0.389, 10.749], [8.237, 4.099, 6.391], [4.528, 6.225, 8.766], [10.339, 9.242, 12.293], [8.641, 9.618, 8.252], [7.549, 8.554, 5.4], [3.288, 1.01, 12.266], [7.463, 1.308, 12.903], [0.167, 6.698, 8.786], [8.772, 8.165, 7.55], [3.753, 8.69, 9.227], [2.78, 9.914, 9.607], [9.89, 0.076, 7.973], [9.068, 2.107, 10.553], [4.862, 0.992, 12.757], [0.75, 8.021, 7.99], [1.652, 6.003, 13.067], [0.639, 8.273, 11.262], [2.434, 0.303, 8.286], [7.293, 8.621, 10.784], [7.87, 7.646, 11.866], [2.255, 3.629, 11.136], [3.268, 4.312, 10.105], [5.025, 7.752, 8.81], [9.002, 6.321, 5.581], [6.127, 1.755, 10.505], [10.246, 2.674, 8.123], [8.553, 2.039, 13.934], [6.013, 2.256, 8.957], [8.318, 8.305, 18.18], [3.163, 4.462, 7.362], [10.164, 3.018, 9.704], [1.567, 4.745, 12.04], [6.494, 9.835, 11.523], [3.552, 1.296, 6.042], [1.809, 5.321, 7.06], [2.087, 0.37, 13.142], [9.44, 5.14, 6.61], [1.423, 5.681, 8.613], [2.34, 0.419, 6.676], [8.68, 3.479, 11.529], [8.935, 7.883, 5.941], [7.305, 10.165, 7.527], [1.43, 9.33, 10.299], [7.279, 4.112, 11.853], [4.047, 4.688, 8.754], [1.264, 8.144, 6.44], [5.156, 1.198, 8.06], [0.493, 4.634, 6.34], [6.226, 7.868, 9.84], [6.248, 0.866, 11.889], [3.032, 2.617, 12.116], [9.471, 5.82, 8.087], [0.996, 1.225, 6.27], [10.416, 8.448, 5.537], [9.617, 4.38, 10.449], [2.024, 6.709, 6.194], [6.22, 2.295, 5.932], [6.49, 9.203, 6.479], [7.465, 2.416, 8.248], [5.609, 8.139, 7.334], [10.353, 7.24, 10.267], [2.268, 9.375, 6.153], [1.153, 2.722, 10.314], [5.518, 10.246, 5.744], [4.44, 5.007, 22.55], [2.765, 9.563, 18.071], [6.925, 10.256, 20.782], [8.4, 3.256, 22.169], [9.681, 6.81, 18.411], [5.566, 8.533, 18.952], [5.233, 4.398, 14.713], [1.675, 3.253, 20.783], [4.442, 8.505, 22.547], [6.922, 3.257, 20.787], [9.647, 3.264, 20.582], [4.443, 1.506, 22.547], [3.443, 4.737, 18.299], [5.81, 5.007, 21.077], [4.4, 10.258, 20.59], [5.821, 10.337, 17.098], [8.339, 0.908, 17.666], [1.675, 6.753, 20.786], [2.0, 1.501, 22.597], [9.695, 1.508, 22.535], [0.094, 3.139, 16.591], [0.561, 5.003, 21.068], [1.848, 8.468, 14.92], [7.254, 8.507, 22.598], [2.0, 5.0, 22.599], [0.662, 1.637, 18.655], [3.226, 7.021, 17.003], [5.815, 1.45, 19.077], [0.606, 9.765, 14.251], [0.564, 8.502, 21.066], [4.396, 6.758, 20.591], [5.856, 5.107, 19.062], [6.358, 3.3, 17.201], [0.293, 6.884, 16.738], [10.11, 1.272, 16.9], [9.621, 0.999, 14.641], [9.466, 6.597, 15.177], [0.565, 1.502, 21.066], [7.255, 1.505, 22.597], [7.756, 2.83, 15.078], [8.53, 5.706, 16.94], [7.266, 9.886, 18.428], [4.903, 3.32, 18.515], [2.0, 8.504, 22.597], [0.391, 5.725, 14.071], [6.924, 6.756, 20.787], [1.677, 10.253, 20.78], [3.744, 5.412, 15.595], [0.68, 10.198, 16.355], [5.536, 6.062, 16.649], [9.693, 5.008, 22.543], [1.62, 3.579, 17.929], [9.695, 8.504, 22.538], [8.401, 6.754, 22.17], [4.395, 3.261, 20.592], [9.648, 6.757, 20.581], [7.253, 5.006, 22.6], [3.146, 3.252, 22.176], [8.401, 10.254, 22.167], [5.812, 1.505, 21.075], [9.651, 10.256, 20.581], [3.147, 10.252, 22.173], [0.533, 8.331, 18.853], [6.918, 4.716, 15.821], [2.357, 4.108, 16.071], [4.68, 6.633, 18.39], [3.147, 6.752, 22.176], [5.813, 8.506, 21.075], [4.302, 0.161, 18.367], [0.454, 4.991, 18.878], [3.403, 1.988, 18.021], [1.691, 8.339, 16.907], [9.499, 8.482, 14.671], [7.863, 5.775, 14.359], [8.649, 8.732, 13.06], [3.032, 6.002, 13.878], [8.316, 3.454, 18.696], [0.792, 3.933, 15.004], [1.597, 7.358, 12.179], [5.809, 3.737, 13.04], [0.204, 0.684, 11.259], [6.819, 1.629, 16.468], [1.199, 10.235, 18.873], [7.524, 5.952, 12.472]]}, "structure_after_r2SCAN": {"cell_angstrom": [10.5, 10.5, 28.0], "elements": "O Si O O Si Si O O O O O Si O Si O Si O O Si O O O O Si Si O Si O Si O Si O O O Si Si O O Si O O O Si O Si O Si Si Si O O O Si Si O O O Si O O O O O O O Si O O O O O O O O O Hf Hf O O O O O O O O Hf O O O O O O O Hf O O O O O O Hf Hf O O O O Hf O Hf Hf O O O Hf Hf O O O O Hf O O O Hf O Hf O O O Hf Hf Hf O Hf O Hf O Hf Hf Hf Hf O O Hf O O Li O Na Li O Li Na Li Li Li", "tags": "100000110010011000101101101111001010101110010001001100001110001000001010212211122222122112221212211112211111122111121221112122222222221111221111111111111111", "positions_angstrom": [[8.422, 9.399, 9.828], [5.124, 1.172, 6.422], [5.323, 3.706, 8.76], [8.865, 1.651, 6.125], [7.66, 2.62, 6.644], [10.136, 1.412, 7.095], [9.526, 3.037, 12.848], [3.449, 0.4, 10.715], [8.237, 4.099, 6.391], [4.528, 6.225, 8.766], [10.386, 9.217, 12.265], [8.641, 9.618, 8.252], [7.549, 8.554, 5.4], [3.367, 1.017, 12.229], [7.56, 1.303, 12.843], [0.167, 6.698, 8.786], [8.772, 8.165, 7.55], [3.753, 8.69, 9.227], [2.804, 9.929, 9.6], [9.89, 0.076, 7.973], [9.098, 2.107, 10.516], [4.928, 1.006, 12.754], [0.75, 8.021, 7.99], [1.8, 6.033, 12.978], [0.689, 8.28, 11.221], [2.434, 0.303, 8.286], [7.301, 8.626, 10.775], [7.907, 7.669, 11.854], [2.289, 3.613, 11.122], [3.28, 4.324, 10.1], [5.025, 7.752, 8.81], [9.002, 6.321, 5.581], [6.149, 1.77, 10.503], [10.246, 2.674, 8.123], [8.687, 2.029, 13.842], [6.013, 2.256, 8.957], [8.599, 8.345, 18.009], [3.163, 4.462, 7.362], [10.21, 3.006, 9.695], [1.609, 4.736, 12.011], [6.499, 9.838, 11.505], [3.552, 1.296, 6.042], [1.809, 5.321, 7.06], [2.154, 0.378, 13.072], [9.44, 5.14, 6.61], [1.423, 5.681, 8.613], [2.34, 0.419, 6.676], [8.729, 3.493, 11.47], [8.935, 7.883, 5.941], [7.305, 10.165, 7.527], [1.44, 9.374, 10.274], [7.328, 4.124, 11.782], [4.047, 4.688, 8.754], [1.264, 8.144, 6.44], [5.156, 1.198, 8.06], [0.493, 4.634, 6.34], [6.229, 7.868, 9.839], [6.306, 0.871, 11.877], [3.106, 2.623, 12.086], [9.471, 5.82, 8.087], [0.996, 1.225, 6.27], [10.416, 8.448, 5.537], [9.676, 4.382, 10.402], [2.024, 6.709, 6.194], [6.22, 2.295, 5.932], [6.49, 9.203, 6.479], [7.465, 2.416, 8.248], [5.609, 8.139, 7.334], [10.36, 7.254, 10.258], [2.268, 9.375, 6.153], [1.198, 2.698, 10.301], [5.518, 10.246, 5.744], [4.708, 5.026, 22.359], [3.048, 9.56, 17.866], [7.192, 10.275, 20.591], [8.667, 3.276, 21.978], [9.926, 6.818, 18.256], [5.828, 8.568, 18.76], [5.419, 4.383, 14.585], [1.942, 3.272, 20.592], [4.71, 8.524, 22.356], [7.189, 3.277, 20.596], [9.914, 3.284, 20.391], [4.71, 1.525, 22.356], [3.671, 4.746, 18.08], [6.077, 5.026, 20.886], [4.667, 10.278, 20.399], [6.098, 10.364, 16.895], [8.578, 0.962, 17.544], [1.942, 6.772, 20.595], [2.268, 1.52, 22.406], [9.962, 1.528, 22.344], [0.302, 3.163, 16.438], [0.828, 5.023, 20.878], [1.981, 8.448, 14.762], [7.522, 8.527, 22.407], [2.267, 5.02, 22.408], [0.92, 1.653, 18.492], [3.443, 7.024, 16.825], [6.062, 1.463, 18.888], [0.711, 9.755, 14.184], [0.832, 8.522, 20.875], [4.663, 6.778, 20.4], [6.072, 5.136, 18.876], [6.619, 3.329, 17.078], [0.521, 6.874, 16.593], [10.337, 1.301, 16.774], [9.773, 0.996, 14.514], [9.626, 6.623, 15.094], [0.832, 1.522, 20.874], [7.522, 1.525, 22.406], [7.933, 2.828, 14.992], [8.724, 5.716, 16.829], [7.523, 9.908, 18.248], [5.132, 3.332, 18.332], [2.268, 8.524, 22.406], [0.569, 5.786, 14.009], [7.191, 6.775, 20.596], [1.944, 10.273, 20.589], [3.936, 5.42, 15.445], [0.887, 10.206, 16.246], [5.757, 6.095, 16.461], [9.96, 5.028, 22.352], [1.866, 3.588, 17.746], [9.962, 8.524, 22.347], [8.668, 6.774, 21.979], [4.662, 3.281, 20.401], [9.915, 6.776, 20.39], [7.52, 5.025, 22.409], [3.413, 3.271, 21.985], [8.668, 10.274, 21.976], [6.079, 1.525, 20.884], [9.918, 10.276, 20.39], [3.414, 10.272, 21.982], [0.802, 8.344, 18.682], [7.114, 4.724, 15.667], [2.56, 4.099, 15.872], [4.927, 6.672, 18.195], [3.414, 6.772, 21.985], [6.08, 8.526, 20.884], [4.573, 0.168, 18.162], [0.713, 5.004, 18.702], [3.648, 1.991, 17.825], [1.916, 8.336, 16.755], [9.591, 8.511, 14.646], [8.073, 5.764, 14.22], [8.679, 8.755, 13.066], [3.22, 6.009, 13.716], [8.583, 3.486, 18.488], [0.97, 3.976, 14.861], [1.718, 7.36, 12.052], [5.817, 3.779, 12.874], [0.239, 0.714, 11.32], [7.05, 1.643, 16.357], [1.493, 10.264, 18.67], [7.613, 5.958, 12.398]]}, "run_times": ["melt and quench of 2 cells with the learned potential PET-MAD, 64 runs (156 atoms): 2,222 to 4,991 s each on 4 vCPUs (AMD EPYC, Intel Xeon).", "r²SCAN relaxation, 127 runs (156 atoms): 95 to 758 s each on 16 vCPUs (AMD EPYC, Intel Xeon).", "HSE06 single point, 4 runs (156 atoms): 324 to 595 s each on 16 vCPUs (AMD EPYC, Intel Xeon)."]}